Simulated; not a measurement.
{"material": "amorphous Sb₃₃Ge₃₁Se₃₆", "nominal_atomic_percent": {"Ge": 31.0, "Sb": 33.0, "Se": 36.0}, "how_its_cells_were_made": "A learned potential (a NEP) cooled 6 melts of about 100 atoms (starting temperature 1200 K) at 0.7 K/ps, under 0.3 GPa, and another, PET-MAD, annealed them. VASP, in r²SCAN+rVV10 without spin, then relaxed each glass's atoms and volume at 0 K. The melts were cooled under a load, which was chosen to bring six trial glasses near their measured densities. So fast a quench leaves more disorder than a real glass has, and the composition may really crystallise or unmix.", "cell": "Number 2 of 6. One cell's values scatter about the glass's.", "atoms_in_the_cell": {"Ge": 32, "Sb": 34, "Se": 37}, "structure": {"method": "A learned potential's quench, last relaxed in r²SCAN+rVV10 by our DFT code.", "cubic_cell_side_angstrom": 14.329, "positions_angstrom": {"Ge": [[2.52, 5.07, 10.61], [0.7, 0.48, 6.13], [11.65, 1.66, 11.4], [7.5, 4.59, 11.35], [10.14, 12.86, 10.4], [12.33, 5.54, 3.76], [10.91, 10.11, 1.58], [12.07, 12.23, 5.79], [13.55, 6.55, 11.4], [6.25, 1.69, 7.6], [1.22, 8.17, 14.13], [11.18, 3.66, 12.93], [1.39, 11.13, 6.77], [6.51, 13.55, 4.31], [3.86, 3.38, 12.06], [10.02, 12.24, 12.84], [5.37, 12.45, 2.27], [1.59, 8.13, 8.95], [6.03, 12.72, 10.48], [2.15, 11.09, 1.2], [7.41, 7.01, 8.46], [5.51, 0.8, 9.8], [7.43, 3.77, 7.9], [3.06, 8.2, 7.02], [0.62, 10.41, 9.05], [12.12, 9.99, 6.94], [8.8, 11.41, 1.79], [12.35, 3.8, 0.82], [10.85, 8.26, 14.11], [10.4, 13.65, 4.36], [5.16, 9.42, 7.6], [9.09, 9.65, 10.06]], "Sb": [[6.52, 10.11, 1.68], [1.26, 4.88, 0.85], [14.31, 14.21, 8.71], [3.64, 12.48, 7.5], [4.02, 2.4, 6.3], [1.51, 4.46, 8.01], [13.17, 1.86, 4.73], [5.02, 0.34, 0.82], [4.67, 3.33, 3.64], [9.04, 1.99, 4.97], [1.57, 9.11, 5.05], [12.71, 12.05, 13.02], [11.6, 13.87, 7.9], [12.8, 11.96, 1.57], [3.17, 0.03, 5.02], [10.26, 5.84, 5.84], [2.9, 1.39, 2.45], [4.29, 6.64, 0.04], [3.32, 13.5, 13.15], [2.72, 5.49, 3.78], [7.98, 5.21, 1.05], [6.42, 10.11, 13.17], [13.43, 7.85, 5.9], [8.94, 13.75, 0.53], [4.12, 10.81, 9.95], [2.05, 1.43, 11.91], [13.39, 2.55, 9.4], [10.02, 6.52, 8.64], [3.78, 5.71, 6.55], [9.33, 8.41, 4.76], [7.7, 4.59, 5.37], [11.57, 2.35, 7.07], [13.86, 6.51, 8.48], [9.53, 3.85, 9.52]], "Se": [[0.06, 2.57, 1.13], [12.58, 10.24, 9.33], [5.89, 5.23, 9.11], [8.86, 3.42, 13.56], [3.03, 7.41, 10.79], [6.63, 7.81, 6.36], [9.73, 9.72, 7.03], [1.68, 11.73, 10.72], [6.6, 12.71, 12.82], [3.13, 1.01, 9.57], [9.12, 9.88, 12.75], [9.44, 0.82, 10.93], [10.94, 3.61, 2.7], [14.21, 4.24, 4.91], [11.61, 9.19, 3.71], [0.11, 12.59, 5.19], [4.63, 6.96, 2.58], [8.57, 11.95, 4.14], [8.08, 0.38, 6.83], [7.45, 1.17, 3.03], [1.32, 13.19, 0.46], [9.68, 7.03, 1.62], [11.22, 5.85, 12.02], [3.35, 11.44, 3.2], [13.87, 8.74, 12.45], [8.05, 12.0, 9.34], [4.28, 3.94, 0.03], [11.14, 14.13, 1.99], [5.4, 11.27, 6.07], [0.73, 4.81, 12.37], [12.77, 0.38, 13.12], [13.25, 6.05, 1.12], [6.95, 8.48, 10.25], [6.79, 6.84, 13.68], [6.08, 2.37, 11.6], [3.21, 9.86, 13.79], [0.32, 9.65, 1.64]]}}, "density": {"method": "The volume that VASP's r²SCAN+rVV10 gave after the learned potential's quench.", "known_error": "It was about 4% under the measured density in 32 chalcogenide glasses and films.", "g_per_cm3": 5.3}, "thermal_conductivity": {"method": "Calculated by the harmonic theory of Allen and Feldman, in r²SCAN+rVV10 without spin, by our plane-wave PAW DFT code. That relaxed the cell's atoms again at its volume, to 0.003 eV/Å, and found its force constants by perturbation theory, at 300 eV and Γ. They were interpolated to 4×4×4 wavevectors. The long-ranged forces of the Born charges are left out in this cell, where the filled and empty levels at that k-point, which may be a defect's, lie within 0.5 eV, and the levels there are smeared by 0.05 eV. A mode's diffusivity sums its couplings to the others by the heat flux, and we gave that sum's delta function a Gaussian's standard deviation of 0.37 meV, which is four spacings of the lower half of the modes. The modes have Bose–Einstein statistics, and the structure is frozen at every temperature. Anharmonicity, the long free paths of sound waves, any electrons' heat and a film's interfaces are left out.", "known_error": "It usually reads low, and it failed its check on changes. For about 35 chalcogenide glasses and films at room temperature, it gave a median of about 0.75 of the measured value, and 0.6 to 1.15 for eight in ten. Most bulk selenides read about 0.7, as did Ge₂Sb₂Te₅, the best-measured film, while one laboratory's films and two Te-rich glasses mostly read high. It followed the changes among bulk Ge–Ga–Se glasses, but among like tellurides it did worse than assuming none. Other temperatures are unchecked, and many such glasses soften or crystallise below 600 K.", "at_300_k_w_per_m_k": 0.166, "along_x_y_and_z_at_300_k_w_per_m_k": [0.161, 0.167, 0.168], "by_temperature_w_per_m_k": {"100 K": 0.152, "150 K": 0.16, "200 K": 0.163, "250 K": 0.165, "300 K": 0.166, "400 K": 0.167, "500 K": 0.167, "600 K": 0.167}}, "run_times": ["r²SCAN+rVV10 relaxation, perturbation theory and Allen–Feldman sums in our DFT code (103 atoms): 1,373 s on 16 vCPUs (AMD EPYC)."]}